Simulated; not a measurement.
{"formula": "Ti2Pd2InSb", "space_group": "I-42d", "property": "lattice thermal conductivity", "of": {"temperature_K": 600}, "method": {"name": "the phonons' Boltzmann equation with three-phonon, four-phonon and isotope scattering, and wave-like tunnelling between branches, on forces from r²SCAN", "program": "The DFT code, phono3py 4.13 and FourPhonon 1.3, with our own scripts for the force constants", "known_error": "In our test of r²SCAN near 300 K on 44 crystals that are bonded in three dimensions, it lay typically 13% above single crystals' measured values and 50% above polycrystals', and one in ten was off by a factor of 2."}, "notes": ["The crystal is taken as perfectly ordered, and any mixing of its elements on one kind of site, as in a solid solution, would usually lower the conductivity, and greatly if their masses differ widely.", "The conductivity is a mean over directions, for the perfect lattice as it is at 0 K, whether or not that survives to this temperature.", "The force constants were fitted to the forces in 118 randomly displaced supercells, with Born charges found by perturbation theory with r²SCAN.", "The strongest bonds set the cubic forces' share, which says little of a loosely held atom.", "The carriers' medians are weighted by the heat that each mode carries, and that of the free path needn't be the product of the other two. These medians follow whichever modes still carry the heat, so more scattering can raise them.", "Branches are counted from the lowest at each wavevector.", "The phonons' mesh has 810 wavevectors, and a listed mode's share of the heat is that of all its equivalent wavevectors together. The modes nearest Γ also stand for the longer waves that the mesh misses, so their shares, and those of the lowest frequencies, depend on the mesh.", "Tunnelling between branches is in the conductivity, and is left out of the shares of the heat and of the medians.", "Wavevectors q are in the reciprocal axes of the conventional cell.", "The values leave out spin–orbit coupling.", "The remaining notes are on the crystal's structure and ground state.", "In an intermetallic compound, boride, carbide or silicide of a transition metal, the gap in r²SCAN can be too wide as well as too narrow."], "values": {"conductivity_W_per_m_K": 5.6, "conductivity_by_axis_W_per_m_K": {"a": 5.7, "b": 5.7, "c": 5.5}, "isotopically_pure_conductivity_W_per_m_K": 5.7, "conductivity_in_100_nm_grains_W_per_m_K": 3.4, "conductivity_by_axis_within_one_100_nm_grain_W_per_m_K": {"a": 3.4, "b": 3.4, "c": 3.2}, "frequency_below_which_heat_is_carried_in_100_nm_grains_cm-1": {"50%": 63, "90%": 116}, "percent_of_heat_by_the_lowest_three_branches_in_100_nm_grains": 71, "lattice_thermal_diffusivity_mm2_per_s": 2.7, "isochoric_heat_capacity_MJ_per_m3_K": 2.08, "heat_carriers": {"median_free_path_nm": 47, "median_speed_km_per_s": 2.6, "median_lifetime_ps": 16, "percent_of_heat_capacity_that_carries_half_the_heat": 0.76}, "frequency_below_which_heat_is_carried_cm-1": {"50%": 51, "90%": 106}, "percent_of_heat_by_frequency_cm-1": {"0 to 20": 13, "20 to 40": 20, "40 to 60": 27, "60 to 80": 20, "80 to 100": 8, "100 to 120": 7, "120 to 140": 1, "over 140": 4}, "percent_of_heat_by_branch": {"1": 24, "2": 26, "3": 31, "4": 2, "5": 1, "6": 1, "7 to 36": 14}, "modes_that_carry_the_most_heat": [{"branch": 3, "at": "q = (1/9, 0, 1/5)", "equivalent_wavevectors": 8, "frequency_cm-1": 40, "speed_km_per_s": 4.8, "lifetime_ps": 37, "percent_of_heat": 4.4}, {"branch": 3, "at": "q = (1/9, 0, 0)", "equivalent_wavevectors": 4, "frequency_cm-1": 29, "speed_km_per_s": 4.8, "lifetime_ps": 57, "percent_of_heat": 4.1}, {"branch": 2, "at": "q = (1/9, 0, 0)", "equivalent_wavevectors": 4, "frequency_cm-1": 16, "speed_km_per_s": 2.7, "lifetime_ps": 160, "percent_of_heat": 3.6}, {"branch": 3, "at": "q = (1/9, 1/9, 1/5)", "equivalent_wavevectors": 8, "frequency_cm-1": 51, "speed_km_per_s": 4.8, "lifetime_ps": 34, "percent_of_heat": 3.6}, {"branch": 1, "at": "q = (1/9, 0, 0)", "equivalent_wavevectors": 4, "frequency_cm-1": 16, "speed_km_per_s": 2.7, "lifetime_ps": 160, "percent_of_heat": 3.5}, {"branch": 2, "at": "q = (1/9, 0, 1/5)", "equivalent_wavevectors": 8, "frequency_cm-1": 22, "speed_km_per_s": 2.6, "lifetime_ps": 75, "percent_of_heat": 2.6}, {"branch": 3, "at": "q = (1/9, 1/9, 0)", "equivalent_wavevectors": 4, "frequency_cm-1": 42, "speed_km_per_s": 4.8, "lifetime_ps": 36, "percent_of_heat": 2.2}, {"branch": 3, "at": "q = (0, 0, 1/5)", "equivalent_wavevectors": 2, "frequency_cm-1": 26, "speed_km_per_s": 4.7, "lifetime_ps": 74, "percent_of_heat": 2.2}], "heat_capacity_weighted_anharmonic_linewidth_percent_of_frequency": 1.5, "cubic_forces_at_classical_thermal_displacements_percent_of_harmonic": 23, "four_phonon_percent_of_heat_carrying_phonons_scattering": 9, "tunnelling_percent_of_conductivity": 4}, "structure": {"cell": {"a": 6.166, "c": 12.382}, "sites": [["Ti", "8c", 0, 0, 0.2454], ["Pd", "8d", 0.256, 0.25, 0.125], ["In", "4a", 0, 0, 0], ["Sb", "4b", 0, 0, 0.5]], "relaxed_in": "r²SCAN", "starting_structure": "a calculated one from the Open Quantum Materials Database"}, "ground_state": {"method": "r²SCAN", "program": "dft", "energy_above_hull_meV_per_atom": 7, "magnetic_order": "none"}, "notes_on_the_results": {"notes": ["The conductivity would be 11% higher without four-phonon scattering, and 1% lower in the relaxation-time approximation.", "Our own correction for the longest sound waves, which phono3py's mesh samples poorly, gives 13% of the conductivity.", "The grains' walls are taken to scatter every phonon. The conductivity in grains includes 0.24 W/(m K) of tunnelling, which was calculated again with the walls' scattering added to the modes' widths. The values by axis within one grain include tunnelling.", "Tunnelling isn't calculated again for the mean values without four-phonon scattering and with one isotope of each element, but is held at 0.24 W/(m K).", "By the fitted force constants, the lowest optical mode at Γ is 92 cm⁻¹, moving the atoms mostly perpendicular to c, with 42% of its kinetic energy on Pd, 32% on In and 24% on Sb; and the lowest mode of the waves that double the cell, at the zone-boundary point q = (0, 0, 1), is 64 cm⁻¹, moving the atoms mostly perpendicular to c, with 41% of its kinetic energy on Pd, 26% on Sb, 23% on In and 10% on Ti. A mode can be low because its atoms are heavy, so these shares needn't show which atom is held most loosely.", "A separate calculation of its harmonic spectrum, by frozen waves, found no imaginary mode at its own wavevectors."]}, "run_times": {"this_property": ["Drawing of randomly displaced supercells: 1 s on 4 vCPUs (AMD EPYC).", "r²SCAN single point, 112 runs: from 14 s (36 atoms, 12 k-points) to 97 s (60 atoms, 12 k-points) on 16 vCPUs (Intel Xeon), summing to 63 min.", "r²SCAN single point, 10 runs (36 atoms, 9 k-points): 48 to 54 s each on 4 vCPUs (Intel Xeon), summing to 8.7 min.", "r²SCAN DFPT permittivity and Born charges with their ground state (12 atoms, 144 k-points, further k-points of its own for the field's response): 97 s on 16 vCPUs (Intel Xeon).", "phono3py and FourPhonon, phonon Boltzmann transport with three-phonon scattering and randomly sampled four-phonon processes, after a fit of force constants to given forces (12 atoms, 810 three-phonon q-points): 3.9 min on 16 vCPUs (Intel Xeon).", "Together these used 19 vCPU-hours."]}}